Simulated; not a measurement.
{"subject": "A step of wet etching: the Ge–Si bond of GeH(SiH₃)(OH)–SiH₃, attacked in water by H₂O₂ with HF, as an oxidant, with 3 further water molecules", "context": "The cluster is a free molecule that stands for one site of SiGe, with no lattice to hold it. The etchant is met in mixtures of HF and H₂O₂. Clusters and etchants are crossed systematically, so this needn't be a workable etch, and one step's rate isn't a film's etch rate.", "cluster_smiles": "[OH][GeH:1]([SiH3])[SiH3:2]", "etchant_smiles": "[OH:3][OH:4].F", "numbered_atoms": "1 is the centre, 2 leaves it, and 3 or an atom like it attacks, and parts from 4. Protons on N, O, S and halogens are free to move, so the names are of the starting forms.", "total_charge": 0, "method": {"search": "A learned potential (OrbMol-v2), with a correction for the solvent that we fitted to DFT, searched at random for the complexes, intermediates and saddles, with protons passing directly or by way of the other molecules. It kept only paths on which the named etchant breaks the named bond, though a water may bind the centre too, and which leave the cluster's other bonds whole. So an attack by another of the molecules, on another bond or on a capping group may be faster. Most of that search ran on a quicker network that we taught to copy the potential, which then refined the lowest. A further search sought only a 1,2-shift, in which the oxidant's O binds one end of the bond, and the other end moves on to it as the oxidant splits. All structures are closed shells, so no path by way of radicals, or of the solid's own electrons and holes, was searched.", "structures_and_vibrations": "B3LYP-D4 in PySCF, in a C-PCM continuum of water with SMD's radii (but at least 2 Å for metals), then converged the lowest candidates, followed each saddle downhill to both its ends by relaxations in short steps, and gave the vibrations, by differences of its forces. Its basis is def2-SVP on H to F, and def2-TZVP on heavier atoms without the main groups' f functions, with diffuse functions on N, chalcogens and halogens. Every structure, vibration and energy here is from DFT or beyond. ", "energies": "Final energies are single points by PySCF, in the def2-TZVPD basis with density fitting, in SMD's continuum of water at 25 °C, with SMD18's radii for Br and I and at least 2 Å for each metal. Elements past Kr have def2's scalar-relativistic core potentials, and there is no other relativity, no spin–orbit coupling and no counterpoise correction. The second continuum is C-PCM, with 1.2 times the van der Waals radii (1.32 Å for H, and at least 2.4 Å for metals) and no surface tensions. The values in a vacuum are on the same structures. There most ions with two or more negative charges don't bind their last electrons, which only the basis holds in. CCSD(T) is a composite estimate of its basis limit in a vacuum, with ωB97M-V's solvation energy added: Hartree–Fock in quadruple zeta, MP2's correlation extrapolated from triple and quadruple zeta (both by PySCF), and Psi4's DLPNO-CCSD(T) less its local MP2 in triple zeta, with its normal cut-offs, but for a tight one on pairs and looser ones on triples. The bases are jun-cc-pV(n+d)Z for H, B to F and Al to Cl, cc-pwCVnZ for the d block, and aug-cc-pwCVnZ less its highest diffuse shell for the heavier p block, with core potentials from Cu on. The d block's outer cores and the heavier p block's d shells are correlated, and other cores are frozen. On 14 small reactions of ours, the local approximation was 0.014 eV (0.6% of their mean size) from canonical CCSD(T) on average, and at most 0.04 eV (3%), and bound every complex a little too weakly.", "charges_and_bond_orders": "Charges, Wiberg's bond orders (both in intrinsic atomic orbitals) and frontier levels are ωB97M-V's in SMD. Atoms are numbered by their lines in that point's own structure, and angles are in degrees.", "free_energies": "A free energy adds to each method's energy the zero-point and thermal terms of a rigid rotor and harmonic oscillator, with Grimme's free-rotor entropy for soft modes, at 1 mol/L. Each state is the lowest arrangement that was found for it, with no symmetry number or entropy of conformers, so values are for one bond. Changes of conformer and of hydrogen bonds, the moves of protons away from an intermediate's centre or within the reactants' and products' complexes, and a metal's uptake of water are all taken to be fast.", "barriers_and_rates": "The barrier is the largest rise in free energy along the path, from the separate reactants, their complex, or any intermediate that is reached before that rise's top. B3LYP-D4, with estimated thermal terms, judges which minima off the path are so reached. But where such a minimum seemed deep enough to raise the barrier, and its way in lay within about 30 kJ/mol of that top, ωB97M-V at 25 °C settles it for all methods. Every method's barrier is along the path that is lowest by ωB97M-V, which needn't be its own lowest. Rates are Eyring's, with no tunnelling or recrossing. The continuum is that of pure water at 25 °C at every temperature, which is a rough stand-in for a hot or concentrated bath, and its own entropy is counted in the energy. Bringing molecules together costs a gas's entropy here, so a barrier from the separate reactants probably grows too fast with temperature, by roughly 15 kJ/mol in 100 K, and these rates give no reliable activation energy."}, "known_errors": "These calculations missed their check against measurements, in every method. On 31 measured rates of molecules in water, ωB97M-V's barriers are 13 kJ/mol (17%) off on average, which is over a hundredfold in rate. It orders 49 of 53 clearly different pairs of molecules' rates rightly, but its differences are about as far off as the measured ones are large. Against 19 etch rates of Si, Ge and their compounds, each taken as one site's barrier, it's 27 kJ/mol (30%) off, and orders only 16 of 21 clear pairs rightly, so it doesn't predict selectivities. Its 22 activation energies are 30 kJ/mol (51%) too low on average. No molecule tested an oxidation, fluoride's attack on Si, or any bond of Si or Ge but Si–O, and nothing tested HfO₂, ZrO₂, a low-k film or any III–V compound but AlN. For bonds of Ge, ωB97M-V rightly makes SiGe slower than Si in TMAH, but with a barrier 40 kJ/mol (46%) too high. That of Ge in H₂O₂ is 57 (83%) too high, which wrongly makes it slower than Si there, though it really etches far faster. In our oxidations by peroxides, ωB97M-V is on average 14 kJ/mol (about 12% of the barrier) above CCSD(T) at 100 highest saddles whose O–O is over 1.7 Å, by up to 49, but on average level with it at 292 shorter ones. So a barrier with a long O–O is probably too high, and its choice between two mechanisms with unlike O–O lengths is unreliable. The products' complex is the lowest oxidised form that was found, which may lie further steps beyond the last saddle. In our own tests, three new searches in place of the one, with an earlier and less thorough way of following them up, moved 102 barriers by 4 kJ/mol (6%) on average, 13 of them by over 10, and by at most 26. Converging and vibrating the structures again in a triple-zeta basis on every atom moved 21 smaller cases' barriers by 1.2 kJ/mol (1.4%) on average, and by at most 4. The forces leave out the grid's response. Adding it, on a finer grid, moved 34 structures' free energies by 0.3 kJ/mol on average (0.4% of a typical barrier), and by at most 3.", "separate_reactants": {"about": "The zero of every level is the cluster alone at 1 mol/L, and the etchant together with its waters at 1 mol/L, each in the continuum. That leaves out the coming together of HF and H₂O₂ from a dilute bath, whose free energy is +10 kJ/mol by ωB97M-V at 1 mol/L, from three waters round each.", "cluster": {"centre": "Ge2", "centre's_charge": 0.5, "centre's_neighbours": [{"atoms": "Ge2–Si4", "group": "SiH₃, which leaves", "length_ang": 2.402, "bond_order": 0.96, "charge": 0.42}, {"atoms": "Ge2–O1", "group": "OH", "length_ang": 1.845, "bond_order": 0.73, "charge": -0.89, "hydrogen_bonds_accepted": 0, "angle_from_the_leaving_atom": 108}, {"atoms": "Ge2–Si3", "group": "SiH₃", "length_ang": 2.402, "bond_order": 0.96, "charge": 0.42, "angle_from_the_leaving_atom": 115}, {"atoms": "Ge2–H6", "group": "H", "length_ang": 1.542, "bond_order": 0.95, "charge": -0.08, "angle_from_the_leaving_atom": 112}], "highest_filled_eV": -9.269, "lowest_empty_eV": 0.856}, "etchant_with_its_waters": {"molecules": "H₂O₂ + HF + 3 H₂O", "highest_filled_eV": -10.851}}, "mechanism": "oxidation in several steps", "lowest_path_found": [{"point": "the reactants' complex", "molecules": "GeSi₂H₈O + H₂O₂ + HF + 3 H₂O", "free_energy_at_25_C_kJ_per_mol": {"ωB97M-V": 20.9, "PBE0-D3(BJ)": 12.9, "r²SCAN-D4": 15.0, "LC-ωPBE-D3(BJ)": 17.5, "ωB97M-V in C-PCM": 26.2}, "energy_without_thermal_terms_by_ωB97M-V_kJ_per_mol": -34.0, "centre": "Ge2", "centre's_charge": 0.48, "centre's_neighbours": [{"atoms": "Ge2–Si4", "group": "SiH₃, which leaves", "length_ang": 2.4, "bond_order": 0.97, "charge": 0.44}, {"atoms": "Ge2–O1", "group": "OH", "length_ang": 1.869, "bond_order": 0.68, "charge": -0.79, "hydrogen_bonds_accepted": 2, "angle_from_the_leaving_atom": 106}, {"atoms": "Ge2–Si3", "group": "SiH₃", "length_ang": 2.401, "bond_order": 0.97, "charge": 0.44, "angle_from_the_leaving_atom": 117}, {"atoms": "Ge2–H12", "group": "H", "length_ang": 1.541, "bond_order": 0.95, "charge": -0.08, "angle_from_the_leaving_atom": 113}]}, {"point": "saddle 1", "what": "Between the two ends of its descents, Si4–F7 forms, H21 moves from F7 to O10 and H27 moves from O10 to O1.", "unstable_mode_per_cm": "108i", "that_mode_mostly_changes": ["Si4–F7"], "free_energy_at_25_C_kJ_per_mol": {"ωB97M-V": 63.3, "PBE0-D3(BJ)": 64.3, "r²SCAN-D4": 60.2, "LC-ωPBE-D3(BJ)": 68.0, "ωB97M-V in C-PCM": 69.0}, "energy_without_thermal_terms_by_ωB97M-V_kJ_per_mol": -0.2, "centre": "Ge2", "centre's_charge": 0.43, "centre's_neighbours": [{"atoms": "Ge2–Si4", "group": "SiH₃(F), which leaves", "length_ang": 2.399, "bond_order": 0.94, "charge": 0.55}, {"atoms": "Ge2–O1", "group": "OH₂", "length_ang": 1.941, "bond_order": 0.57, "charge": -0.68, "hydrogen_bonds_accepted": 0, "angle_from_the_leaving_atom": 114}, {"atoms": "Ge2–Si3", "group": "SiH₃", "length_ang": 2.401, "bond_order": 0.98, "charge": 0.45, "angle_from_the_leaving_atom": 118}, {"atoms": "Ge2–H12", "group": "H", "length_ang": 1.543, "bond_order": 0.95, "charge": -0.07, "angle_from_the_leaving_atom": 113}], "other_changing_bonds": [{"atoms": "O1–H27", "length_ang": 1.043, "bond_order": 0.62}, {"atoms": "Si4–F7", "length_ang": 2.168, "bond_order": 0.17}, {"atoms": "F7–H21", "length_ang": 1.604, "bond_order": 0.12}, {"atoms": "O10–H27", "length_ang": 1.493, "bond_order": 0.21}], "other_imaginary_modes_counted_as_real_per_cm": ["31i"]}, {"point": "intermediate 1", "what": "an intermediate with the bond whole", "molecules": "GeSi₂H₉OF + H₂O₂ + 3 H₂O", "free_energy_at_25_C_kJ_per_mol": {"ωB97M-V": 16.0, "PBE0-D3(BJ)": 25.7, "r²SCAN-D4": 28.2, "LC-ωPBE-D3(BJ)": 36.9, "ωB97M-V in C-PCM": 20.5}, "energy_without_thermal_terms_by_ωB97M-V_kJ_per_mol": -34.1, "centre": "Ge2", "centre's_charge": 0.15, "centre's_neighbours": [{"atoms": "Ge2–Si4", "group": "SiH₃(F), which leaves", "length_ang": 2.893, "bond_order": 0.41, "charge": 0.94}, {"atoms": "Ge2–O1", "group": "OH₂", "length_ang": 2.066, "bond_order": 0.48, "charge": -0.68, "hydrogen_bonds_accepted": 0, "angle_from_the_leaving_atom": 105}, {"atoms": "Ge2–Si3", "group": "SiH₃", "length_ang": 2.445, "bond_order": 1.0, "charge": 0.37, "angle_from_the_leaving_atom": 125}, {"atoms": "Ge2–H12", "group": "H", "length_ang": 1.585, "bond_order": 0.95, "charge": -0.12, "angle_from_the_leaving_atom": 133}], "imaginary_modes_counted_as_real_per_cm": ["34i"]}, {"point": "saddle 2", "what": "Between the two ends of its descents, Ge2–O5 forms, Si4–O5 forms, Ge2–Si4 breaks, O5–O6 breaks, H11 moves from O1 to O10 and H21 moves from O10 to O6.", "unstable_mode_per_cm": "538i", "that_mode_mostly_changes": ["O5–O6", "Ge2–O5"], "free_energy_at_25_C_kJ_per_mol": {"ωB97M-V": 76.5, "PBE0-D3(BJ)": 77.9, "r²SCAN-D4": 46.5, "LC-ωPBE-D3(BJ)": 118.8, "ωB97M-V in C-PCM": 71.3}, "energy_without_thermal_terms_by_ωB97M-V_kJ_per_mol": 29.2, "centre": "Ge2", "centre's_charge": 0.14, "centre's_neighbours": [{"atoms": "Ge2–Si4", "group": "SiH₃(F), which leaves", "length_ang": 3.204, "bond_order": 0.2, "charge": 1.02}, {"atoms": "Ge2–O1", "group": "OH₂", "length_ang": 2.05, "bond_order": 0.49, "charge": -0.69, "hydrogen_bonds_accepted": 0, "angle_from_the_leaving_atom": 147}, {"atoms": "Ge2–Si3", "group": "SiH₃", "length_ang": 2.435, "bond_order": 1.0, "charge": 0.36, "angle_from_the_leaving_atom": 116}, {"atoms": "Ge2–O5", "group": "OH(O)", "length_ang": 2.439, "bond_order": 0.24, "charge": -0.43, "hydrogen_bonds_accepted": 0, "angle_from_the_leaving_atom": 81}, {"atoms": "Ge2–H12", "group": "H", "length_ang": 1.596, "bond_order": 0.9, "charge": -0.15, "angle_from_the_leaving_atom": 97}], "other_changing_bonds": [{"atoms": "O5–O6", "length_ang": 1.647, "bond_order": 0.82}]}, {"point": "the products' complex", "molecules": "GeSi₂H₈O₂ + HF + 4 H₂O", "free_energy_at_25_C_kJ_per_mol": {"ωB97M-V": -437.4, "PBE0-D3(BJ)": -422.0, "r²SCAN-D4": -432.6, "LC-ωPBE-D3(BJ)": -434.3, "ωB97M-V in C-PCM": -440.4}, "energy_without_thermal_terms_by_ωB97M-V_kJ_per_mol": -493.4, "centre": "Ge2", "centre's_charge": 1.0, "centre's_neighbours": [{"atoms": "Ge2–Si4", "group": "SiH₃(O), which leaves", "length_ang": 3.188, "bond_order": 0, "charge": 1.01}, {"atoms": "Ge2–O1", "group": "OH", "length_ang": 1.806, "bond_order": 0.78, "charge": -0.85, "hydrogen_bonds_accepted": 1}, {"atoms": "Ge2–Si3", "group": "SiH₃", "length_ang": 2.394, "bond_order": 0.95, "charge": 0.43}, {"atoms": "Ge2–O6", "group": "O(Si)", "length_ang": 1.835, "bond_order": 0.67, "charge": -0.96, "hydrogen_bonds_accepted": 1}, {"atoms": "Ge2–H12", "group": "H", "length_ang": 1.536, "bond_order": 0.92, "charge": -0.09}]}], "barrier": {"at_25_C_kJ_per_mol": {"ωB97M-V": 76.5, "PBE0-D3(BJ)": 77.9, "r²SCAN-D4": 60.2, "LC-ωPBE-D3(BJ)": 118.8, "ωB97M-V in C-PCM": 71.3}, "range_over_the_methods_kJ_per_mol": 58.6, "that_range_as_percent_of_ωB97M-V's_barrier": 77, "by_ωB97M-V_it_runs": "from the separate reactants to saddle 2", "its_parts_by_ωB97M-V_kJ_per_mol": {"energy_in_a_vacuum": 12.4, "the_continuum": 16.7, "zero_point_energy": 0.8, "thermal_enthalpy": 4.9, "minus_T_times_entropy": 41.6}, "the_same_rise_by_the_structures'_B3LYP-D4_kJ_per_mol": 63.8}, "rates": [{"celsius": 25, "barrier_by_ωB97M-V_kJ_per_mol": 76.5, "log10_of_the_rate_per_second_with_1_mol_per_L_of_etchant_with_its_parts_together": {"ωB97M-V": -0.6, "PBE0-D3(BJ)": -0.9, "r²SCAN-D4": 2.2, "LC-ωPBE-D3(BJ)": -8.0, "ωB97M-V in C-PCM": 0.3}}, {"celsius": 80, "barrier_by_ωB97M-V_kJ_per_mol": 85.0, "log10_of_the_rate_per_second_with_1_mol_per_L_of_etchant_with_its_parts_together": {"ωB97M-V": 0.3, "PBE0-D3(BJ)": 0.1, "r²SCAN-D4": 2.4, "LC-ωPBE-D3(BJ)": -6.0, "ωB97M-V in C-PCM": 1.1}}], "another_path": {"mechanism": "oxidation in several steps", "points": ["the reactants' complex", {"point": "saddle 3", "what": "Between the two ends of its descents, Si4–O5 forms, H19 moves from O5 to O10 and H21 moves from F7 to O1.", "unstable_mode_per_cm": "570i", "that_mode_mostly_changes": ["O5–H19", "O10–H19"], "free_energy_at_25_C_kJ_per_mol": {"ωB97M-V": 62.9, "PBE0-D3(BJ)": 59.1, "r²SCAN-D4": 51.2, "LC-ωPBE-D3(BJ)": 67.2, "ωB97M-V in C-PCM": 63.1}, "energy_without_thermal_terms_by_ωB97M-V_kJ_per_mol": 13.1, "note": "By ωB97M-V, with the thermal terms, it lies under a neighbouring minimum, and so is no barrier from that side.", "centre": "Ge2", "centre's_charge": 0.33, "centre's_neighbours": [{"atoms": "Ge2–Si4", "group": "SiH₃(O), which leaves", "length_ang": 2.53, "bond_order": 0.73, "charge": 0.66}, {"atoms": "Ge2–O1", "group": "OH₂", "length_ang": 1.986, "bond_order": 0.54, "charge": -0.7, "hydrogen_bonds_accepted": 0, "angle_from_the_leaving_atom": 99}, {"atoms": "Ge2–Si3", "group": "SiH₃", "length_ang": 2.418, "bond_order": 0.98, "charge": 0.4, "angle_from_the_leaving_atom": 124}, {"atoms": "Ge2–H12", "group": "H", "length_ang": 1.561, "bond_order": 0.95, "charge": -0.09, "angle_from_the_leaving_atom": 124}], "other_changing_bonds": [{"atoms": "O1–H21", "length_ang": 1.081, "bond_order": 0.56}, {"atoms": "Si4–O5", "length_ang": 1.982, "bond_order": 0.32}, {"atoms": "O5–H19", "length_ang": 1.224, "bond_order": 0.41}, {"atoms": "F7–H21", "length_ang": 1.311, "bond_order": 0.27}, {"atoms": "O10–H19", "length_ang": 1.199, "bond_order": 0.43}]}, {"point": "intermediate 2", "what": "an intermediate with the bond whole", "molecules": "GeSi₂H₁₀O₃ + F⁻ + H₃O⁺ + 2 H₂O", "free_energy_at_25_C_kJ_per_mol": {"ωB97M-V": 67.1, "PBE0-D3(BJ)": 65.4, "r²SCAN-D4": 58.4, "LC-ωPBE-D3(BJ)": 79.5, "ωB97M-V in C-PCM": 70.4}, "energy_without_thermal_terms_by_ωB97M-V_kJ_per_mol": 9.7, "centre": "Ge2", "centre's_charge": 0.23, "centre's_neighbours": [{"atoms": "Ge2–Si4", "group": "SiH₃(O), which leaves", "length_ang": 2.71, "bond_order": 0.55, "charge": 0.77}, {"atoms": "Ge2–O1", "group": "OH₂", "length_ang": 2.033, "bond_order": 0.5, "charge": -0.69, "hydrogen_bonds_accepted": 0, "angle_from_the_leaving_atom": 98}, {"atoms": "Ge2–Si3", "group": "SiH₃", "length_ang": 2.437, "bond_order": 0.99, "charge": 0.37, "angle_from_the_leaving_atom": 125}, {"atoms": "Ge2–H12", "group": "H", "length_ang": 1.575, "bond_order": 0.95, "charge": -0.11, "angle_from_the_leaving_atom": 131}]}, {"point": "saddle 4", "what": "Between the two ends of its descents, Ge2–O5 forms, Ge2–Si4 breaks, O5–O6 breaks, H11 moves from O1 to O10, H19 moves from F7 to O6 and H26 moves from O10 to F7.", "unstable_mode_per_cm": "146i", "that_mode_mostly_changes": ["Ge2–O5", "O5–O6", "Ge2–Si4", "Si4–O5"], "free_energy_at_25_C_kJ_per_mol": {"ωB97M-V": 82.6, "PBE0-D3(BJ)": 78.9, "r²SCAN-D4": 59.6, "LC-ωPBE-D3(BJ)": 102.7, "ωB97M-V in C-PCM": 77.1}, "energy_without_thermal_terms_by_ωB97M-V_kJ_per_mol": 32.2, "centre": "Ge2", "centre's_charge": 0.34, "centre's_neighbours": [{"atoms": "Ge2–Si4", "group": "SiH₃(O), which leaves", "length_ang": 2.525, "bond_order": 0.67, "charge": 0.73}, {"atoms": "Ge2–O1", "group": "OH₂", "length_ang": 1.985, "bond_order": 0.52, "charge": -0.69, "hydrogen_bonds_accepted": 0, "angle_from_the_leaving_atom": 120}, {"atoms": "Ge2–Si3", "group": "SiH₃", "length_ang": 2.415, "bond_order": 0.97, "charge": 0.41, "angle_from_the_leaving_atom": 117}, {"atoms": "Ge2–O5", "group": "O(O)(Si)", "length_ang": 2.622, "bond_order": 0.13, "charge": -0.58, "hydrogen_bonds_accepted": 1, "angle_from_the_leaving_atom": 41}, {"atoms": "Ge2–H12", "group": "H", "length_ang": 1.555, "bond_order": 0.95, "charge": -0.09, "angle_from_the_leaving_atom": 116}], "other_changing_bonds": [{"atoms": "Si4–O5", "length_ang": 1.784, "bond_order": 0.49}, {"atoms": "O5–O6", "length_ang": 1.529, "bond_order": 0.89}, {"atoms": "O6–H19", "length_ang": 1.376, "bond_order": 0.28}, {"atoms": "F7–H19", "length_ang": 1.03, "bond_order": 0.54}]}, "the products' complex"], "barrier_at_25_C_kJ_per_mol": {"ωB97M-V": 82.6, "PBE0-D3(BJ)": 78.9, "r²SCAN-D4": 59.6, "LC-ωPBE-D3(BJ)": 102.7, "ωB97M-V in C-PCM": 77.1}}, "net_reaction": {"about": "That bond's reaction with the neutral reagent, between separate molecules in the continuum with no explicit water, each at 1 mol/L but for water, which is pure. The path's own products may differ from these, as by taking up water. Against eight measured equilibria, ωB97M-V's net reactions are 28 kJ/mol (109%) too favourable for the four in which HF replaces a borate's OH, and 6 (47%) off on average for the rest.", "smiles": "OO + [OH][GeH]([SiH3])[SiH3] >> O + [OH][GeH]([SiH3])[O][SiH3]", "free_energy_at_25_C_kJ_per_mol": {"ωB97M-V": -447.1, "PBE0-D3(BJ)": -425.2, "r²SCAN-D4": -437.4, "LC-ωPBE-D3(BJ)": -440.9, "CCSD(T)": -454.3, "ωB97M-V in C-PCM": -446.5}, "energy_without_thermal_terms_by_ωB97M-V_kJ_per_mol": -462.8}, "other_saddles_or_held_points": {"about": "These are the structures' own B3LYP-D4 energies, with no thermal terms, above the reactants' complex. None is on the paths above.", "list": [{"between": ["the products' complex", "an intermediate with the bond broken and nothing in its place"], "is_a_saddle": true, "energy_kJ_per_mol": 63.4, "changing_bonds_ang": ["Ge–O 2.87", "O–O 1.50", "F–H 1.08", "O–H 1.29"]}, {"between": ["the products' complex", "an intermediate with the bond broken and nothing in its place"], "is_a_saddle": true, "energy_kJ_per_mol": 68.0, "changing_bonds_ang": ["Ge–O 2.70", "O–O 1.65"]}, {"between": ["intermediate 2", "an intermediate with the bond broken and nothing in its place"], "is_a_saddle": true, "energy_kJ_per_mol": 68.9, "changing_bonds_ang": ["Ge–Si 2.61", "F–H 1.07", "O–H 1.30"]}]}, "starts_in_the_search": 13887, "series": ["Ge(SiH₃)–SiH₃, with H or OH on the centre, in which what changes is the number of OH groups on the centre", "GeH(SiH₃)(OH)–SiH₃ with each etchant"], "structures_ang": {"the separate cluster": ["O -0.062 -1.923 1.148", "Ge 0.509 -0.267 0.570", "Si -1.205 1.333 1.089", "Si 1.058 -0.444 -1.761", "H -0.868 -2.200 0.685", "H 1.766 -0.060 1.440", "H -2.443 0.994 0.341", "H -0.759 2.695 0.695", "H -1.500 1.316 2.546", "H -0.163 -0.792 -2.533", "H 1.589 0.853 -2.253", "H 2.079 -1.503 -1.968"], "the reactants' complex": ["O -0.165 -0.294 -1.167", "Ge 1.611 0.026 -0.682", "Si 2.997 -0.866 -2.429", "Si 1.769 2.383 -0.263", "O -1.341 -2.639 -0.538", "O -1.971 -2.403 0.735", "F -3.815 -0.607 0.126", "O -0.381 -1.103 2.603", "O -1.343 1.443 2.480", "O -2.174 1.080 -0.018", "H -0.317 -0.143 -2.115", "H 1.727 -0.812 0.605", "H 4.420 -0.684 -2.044", "H 2.708 -2.310 -2.611", "H 2.730 -0.142 -3.697", "H 1.292 3.118 -1.462", "H 0.937 2.755 0.909", "H 3.186 2.738 0.003", "H -0.867 -1.782 -0.731", "H -2.739 -1.814 0.510", "H -3.069 0.206 0.060", "H -0.909 -1.572 1.914", "H 0.522 -1.087 2.248", "H -0.593 2.057 2.503", "H -0.943 0.541 2.589", "H -1.873 1.287 0.916", "H -1.398 0.625 -0.446"], "saddle 1": ["O 1.444 0.251 0.409", "Ge 1.610 -0.423 -1.404", "Si 2.603 1.486 -2.469", "Si -0.444 -1.285 -2.296", "O 1.295 -1.137 3.527", "O 0.550 -1.338 2.314", "F -1.447 0.278 -1.177", "O -3.153 -0.679 0.558", "O -1.609 0.146 2.593", "O -0.489 1.864 0.623", "H 1.195 -0.446 1.090", "H 2.653 -1.520 -1.105", "H 2.863 1.149 -3.891", "H 3.876 1.856 -1.801", "H 1.654 2.625 -2.398", "H 0.281 -2.354 -3.105", "H -1.273 -2.144 -1.421", "H -1.078 -0.532 -3.401", "H 1.808 -0.327 3.345", "H -0.302 -0.822 2.480", "H -0.955 1.365 -0.106", "H -3.993 -0.208 0.449", "H -2.557 -0.327 -0.157", "H -2.282 -0.172 1.929", "H -2.062 0.185 3.449", "H -0.904 1.519 1.441", "H 0.717 0.990 0.523"], "intermediate 1": ["O -0.968 0.783 -0.871", "Ge 0.572 1.722 0.137", "Si -0.787 3.707 0.577", "Si 1.434 -0.191 2.128", "O 0.156 -0.868 -2.619", "O -0.252 -2.246 -2.549", "F 1.862 -1.323 3.302", "O -0.749 -2.656 0.051", "O 2.741 -0.907 -1.978", "O -2.415 -0.604 0.910", "H -0.598 0.109 -1.514", "H 1.202 2.209 -1.233", "H -1.531 4.248 -0.599", "H 0.062 4.819 1.099", "H -1.812 3.439 1.630", "H -0.015 -0.106 2.395", "H 1.868 -0.920 0.921", "H 2.268 0.948 2.561", "H 1.134 -0.900 -2.401", "H -0.454 -2.379 -1.577", "H -2.266 -0.307 1.823", "H -1.163 -3.521 0.192", "H -1.390 -2.000 0.406", "H 3.220 -1.666 -2.347", "H 2.803 -1.021 -1.015", "H -3.378 -0.655 0.803", "H -1.547 0.285 -0.231"], "saddle 2": ["O 1.947 -0.135 0.504", "Ge 0.305 -1.276 0.053", "Si 1.307 -2.277 -1.928", "Si -2.853 -1.686 0.403", "O -0.469 0.867 -0.816", "O -0.285 2.374 -1.454", "F -4.374 -2.289 0.613", "O 1.252 1.303 2.601", "O -1.292 1.833 1.646", "O 2.373 1.718 -1.346", "H 2.132 0.552 -0.210", "H 0.765 -2.347 1.143", "H 0.551 -3.503 -2.318", "H 1.236 -1.345 -3.090", "H 2.739 -2.674 -1.787", "H -2.018 -2.884 0.165", "H -2.968 -0.795 -0.764", "H -2.551 -0.991 1.669", "H -0.833 1.171 0.056", "H -0.749 2.225 -2.296", "H 1.446 2.022 -1.515", "H 1.202 0.801 3.429", "H 0.317 1.514 2.366", "H -1.589 2.756 1.658", "H -2.007 1.329 2.067", "H 2.677 1.342 -2.186", "H 1.744 0.394 1.336"], "the products' complex": ["O 1.466 0.420 -1.120", "Ge 0.572 -1.118 -1.431", "Si 1.409 -2.967 -0.162", "Si -2.531 -0.398 -1.542", "O -1.358 2.652 1.256", "O -1.112 -0.783 -0.785", "F 0.893 -0.273 3.031", "O -1.119 0.060 1.821", "O -0.169 2.603 -1.182", "O 2.810 0.334 1.228", "H 1.960 0.402 -0.256", "H 0.415 -1.186 -2.957", "H 2.877 -3.058 -0.345", "H 0.750 -4.198 -0.662", "H 1.072 -2.745 1.263", "H -3.233 0.619 -0.724", "H -2.259 0.143 -2.897", "H -3.389 -1.603 -1.664", "H -2.284 2.903 1.119", "H 0.461 1.837 -1.174", "H -1.071 -0.336 0.917", "H -0.008 -0.131 2.481", "H -1.238 1.041 1.657", "H -0.942 2.690 0.354", "H 0.375 3.380 -1.381", "H 2.169 0.075 1.928", "H 3.484 -0.362 1.229"], "saddle 3": ["O -0.387 1.545 -1.984", "Ge -1.731 1.785 -0.540", "Si -1.086 3.957 0.307", "Si -1.363 -0.381 0.714", "O -0.790 -2.020 1.670", "O -1.608 -3.161 1.331", "F 1.537 0.213 -1.496", "O 1.206 -2.403 -1.723", "O 2.705 -0.258 0.834", "O 1.436 -2.596 0.909", "H -0.134 2.332 -2.494", "H -2.943 2.056 -1.485", "H -0.873 4.955 -0.778", "H 0.175 3.855 1.090", "H -2.151 4.470 1.212", "H -0.147 0.173 1.357", "H -1.309 -1.134 -0.560", "H -2.645 -0.366 1.450", "H 0.336 -2.338 1.311", "H -1.962 -3.418 2.201", "H 0.499 0.969 -1.758", "H 1.941 -2.764 -2.241", "H 1.337 -1.419 -1.729", "H 2.276 0.013 -0.019", "H 2.359 0.358 1.497", "H 1.353 -2.672 -0.091", "H 1.969 -1.751 1.017"], "intermediate 2": ["O -0.522 1.452 -2.001", "Ge -1.818 1.767 -0.466", "Si -0.924 3.914 0.262", "Si -1.432 -0.580 0.832", "O -0.847 -2.080 1.680", "O -1.642 -3.234 1.301", "F 1.524 0.248 -1.482", "O 1.292 -2.344 -1.660", "O 2.575 -0.164 0.869", "O 1.567 -2.517 0.869", "H -0.308 2.218 -2.558", "H -2.975 2.236 -1.428", "H -0.630 4.863 -0.851", "H 0.346 3.729 1.021", "H -1.886 4.590 1.181", "H -0.297 0.141 1.452", "H -1.355 -1.134 -0.538", "H -2.775 -0.490 1.443", "H 0.617 -2.411 1.240", "H -2.105 -3.440 2.133", "H 0.377 0.956 -1.768", "H 2.028 -2.701 -2.181", "H 1.388 -1.351 -1.697", "H 2.180 0.100 -0.009", "H 2.144 0.404 1.526", "H 1.464 -2.577 -0.159", "H 2.017 -1.595 0.990"], "saddle 4": ["O -0.452 -0.533 1.640", "Ge -0.776 -1.749 0.106", "Si -3.043 -2.379 0.653", "Si -0.344 -0.934 -2.244", "O 0.411 0.236 -1.128", "O 1.068 1.458 -1.771", "F -0.262 3.145 -0.690", "O 2.101 -0.093 1.893", "O 3.309 1.143 -0.316", "O -1.655 1.742 1.222", "H -0.908 0.364 1.503", "H 0.150 -2.889 0.617", "H -3.532 -3.384 -0.327", "H -3.923 -1.184 0.578", "H -3.148 -2.957 2.020", "H -1.570 -0.217 -2.700", "H 0.736 -0.794 -3.279", "H -0.726 -2.378 -2.603", "H 0.332 2.451 -1.167", "H 1.956 1.416 -1.320", "H 0.538 -0.335 1.748", "H 2.522 0.371 1.133", "H 2.331 0.431 2.675", "H 3.811 1.946 -0.102", "H 3.957 0.541 -0.718", "H -1.164 2.281 0.563", "H -1.722 2.300 2.012"]}, "run_times": ["search by a learned potential (OrbMol-v2) plus a model of solvation, 3 runs (27 atoms): 272 to 563 s each on 32 vCPUs (AMD EPYC).", "convergence of saddles, with the descents to their ends, by B3LYP-D4 in C-PCM water, in PySCF, 8 runs (27 atoms): 393 to 2,197 s each on 8 vCPUs (AMD EPYC, Intel Xeon).", "relaxation of the lowest candidates by B3LYP-D4 in C-PCM water, in PySCF, 6 runs (27 atoms): 155 to 614 s each on 8 vCPUs (AMD EPYC, Intel Xeon).", "vibrations by B3LYP-D4 in C-PCM water, in PySCF, 9 runs (13 to 27 atoms): 101 to 974 s each on 16 vCPUs (AMD EPYC, Intel Xeon).", "def2-TZVPD single points in PySCF, in four functionals in SMD water, and in ωB97M-V also in C-PCM and a vacuum, 20 runs (3 to 27 atoms): 18 to 1,458 s each on 4 vCPUs (AMD EPYC, Intel Xeon).", "search by a learned potential (OrbMol-v2) plus a model of solvation, 4 runs (12 to 15 atoms): 15 to 381 s each on 16 vCPUs (AMD EPYC).", "relaxation of the lowest candidates by B3LYP-D4 in C-PCM water, in PySCF, 6 runs (3 to 15 atoms): 17 to 219 s each on 4 vCPUs (AMD EPYC).", "vibrations by B3LYP-D4 in C-PCM water, in PySCF, 5 runs (3 to 15 atoms): 7 to 336 s each on 4 vCPUs (AMD EPYC).", "search by a learned potential (OrbMol-v2) plus a model of solvation, 2 runs (3 to 4 atoms): 10 to 60 s each on 4 vCPUs (AMD EPYC)."]}